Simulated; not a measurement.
{"material": "P6₃/mmc V₂AlC(0001) on I4/mcm Nb₅Ge₃(110)", "family": "joints between two conductors", "design": {"substrate": "Nb5Ge3", "film": "V2AlC", "fit": 1}, "method": "One abrupt interface between two stoichiometric slabs in vacuum, at 0 K, with the film strained to the substrate. Indices are on the axes of each space group's standard setting. Each crystal was relaxed beforehand in r²SCAN+rVV10 in VASP. The learned potential PET-MAD ranked its faces and endings, and with D3 chose the arrangement, and but for magnetic metals and some other magnets set the film's thinning and inner displacements and each slab's far face, which DFT holds as they are. r²SCAN+rVV10 in our DFT code (PAW, 480 eV, dipole correction) relaxed up to 6 Å on each side of the interface, and the same atoms of each slab alone, for up to three pairs of endings. The values are those of the pair with the highest work of separation less the cost of its two cuts, which is the potential's less what the bare slabs gain in DFT.", "check_against_measurements": {"summary": "The works were compared with published values for 30 pairs. The 6 pairs of solid elements, whose values rest on estimated surface energies, were 0.27 J/m² off (root mean square), but the 24 of a metal on a carbide, nitride or boride, mostly measured as liquid drops and then raised by 28% (the median by which the solid metals' calculated surface energies exceed their liquids' measured surface tensions), were 1.3 J/m² too high on average, and their differences hardly beat predicting none (1.15 against 1.26 J/m²). The work functions of 41 faces, nearly all of elements, were 0.31 eV off, and 0.11 eV too low on average. Works between other compounds, and the distance, are unchecked. About a fifth of the library was added after this comparison: most of its magnets, ordered alloys and semimetals, every crystal of over 24 atoms, and those with Pr, Nd or a noble gas.", "properties": {"work of separation": {"bar": "missed, with an error in a change of 1.18 J/m², against a bar of 0.45 and 1.44 for predicting no change", "least_change_taken_as_resolved": "1.45 J/m²"}, "contact potential": {"bar": "missed, with an error in a change of 0.41 eV, against a bar of 0.30 and 0.82 for predicting no change", "least_change_taken_as_resolved": "0.45 eV"}}}, "warnings": ["Nothing tests how far the two crystals would react in time, or whether this interface could be grown. Other faces, endings or oxygen contents can give very different values."], "substrate": {"formula": "Nb5Ge3", "space_group": "I4/mcm", "lattice_lengths_A": [10.162, 10.162, 5.123], "face": "(110)", "cells_in_the_ending": 1, "outer_planes_before_relaxing": "Nb₂Ge, Nb₂ at 1.1 Å, Nb₂Ge₂ at 2.5 Å", "on_the_relaxed_bare_face": "each element's outermost atom lies at a depth of 0.0 Å for Ge and 0.1 Å for Nb", "bare_work_function_eV": 3.91}, "film": {"formula": "V2AlC", "space_group": "P6_3/mmc", "lattice_lengths_A": [2.88, 2.88, 13.097], "face": "(0001)", "cells_in_the_ending": 1, "outer_planes_before_relaxing": "V, C at 1.1 Å, V at 2.3 Å", "on_the_relaxed_bare_face": "each element's outermost atom lies at a depth of 0.0 Å for V, 1.0 Å for C and 4.3 Å for Al", "note": "The lattice lengths are the unstrained crystal's, and the bare levels the strained film's.", "bare_work_function_eV": 4.86}, "fit": "5 cells of V₂AlC(0001) on 1 of Nb₅Ge₃(110), with [1-100] along [001], in 36.8 Å² and 72 atoms; the film is strained by +2.7% and −0.2% in the plane and −0.8% along its normal", "values": {"work_of_separation_J_per_m2": 4.93, "shortest_distance_across_A": 2.64, "contact_potential_eV": 0.95}, "standard_errors": {}, "definitions": {"work_of_separation_J_per_m2": "The energy to part the interface into two relaxed slabs, with the film still strained.", "shortest_distance_across_A": "The shortest distance between an atom of the substrate and one of the film.", "contact_potential_eV": "The film's work function less the substrate's, on the bare faces that join."}, "search": ["the learned potential PET-MAD, with D3's dispersion, relaxed 48 placings of 6 pairs of endings, and has a work of separation of 5.50 J/m² for this one", "Nb₅Ge₃ ends, before relaxing and in one cell of its face, in Nb₂Ge, Nb₂ at 1.1 Å, Nb₂Ge₂ at 2.5 Å", "V₂AlC ends, before relaxing and in one cell of its face, in V, C at 1.1 Å, V at 2.3 Å"], "other_endings": ["in the same DFT with Nb₅Ge₃ ending in Ge, Nb₂Ge at 1.1 Å, Nb₂ at 2.1 Å (the cut goes through a plane of Ge₂, and leaves it partly filled, with Ge), which ranks 0.55 J/m² behind: contact potential +0.28 eV and work of separation 4.34 J/m², with a bare work function of 4.58 eV for Nb₅Ge₃ and V–Ge nearest across (its joined cell's furthest atom, of Ge, moved 0.41 Å)", "in the same DFT with Nb₅Ge₃ ending in Ge₂, Nb₂Ge at 1.1 Å, Nb₂ at 2.1 Å, which ranks 0.61 J/m² behind: contact potential +0.01 eV and work of separation 4.32 J/m², with a bare work function of 4.84 eV for Nb₅Ge₃ and V–Ge nearest across (its joined cell's furthest atom, of Ge, moved 0.26 Å)"], "bonding": "shortest distance across 2.64 Å (V–Nb, the film's atom first); contacts within 1.17 times their covalent radii and 0.7 Å of both atoms' shortest: V–Nb 32.6 per nm² at 2.64–3.27 Å, V–Ge 8.1 per nm² at 2.66–2.67 Å", "structure": {"cell_A": [[5.123, 0.0, 0.0], [2.562, 7.185, 0.0], [0.0, 0.0, 40.32]], "symbols": "Ge Ge Nb Nb Ge Nb Nb Nb Nb Ge Ge Nb Nb Ge Nb Nb Ge Ge Nb Nb Ge Nb Nb Nb Nb Ge Ge Nb Nb Ge Nb Nb Al V C V Al V C V Al V C V Al V C V Al V C V Al V C V Al V C V Al V C V Al V C V Al V C V", "substrate_atoms": 32, "positions_from_the_learned_potential_A": [[3.84, 0.0, 7.12], [1.28, 0.0, 7.11], [2.57, 5.07, 8.17], [2.57, 2.12, 8.17], [5.12, 3.59, 8.24], [5.12, 1.07, 9.27], [5.13, 6.11, 9.27], [3.85, 3.59, 10.66], [6.39, 3.59, 10.66], [2.56, 5.97, 10.68], [2.56, 1.22, 10.68], [5.12, 6.14, 12.14], [5.12, 1.05, 12.14], [5.12, 3.59, 13.05], [2.56, 2.14, 13.22], [2.56, 5.04, 13.22], [1.28, 0.0, 14.27], [3.84, 0.0, 14.27], [5.12, 5.04, 15.3], [5.12, 2.14, 15.3], [2.55, 3.59, 15.47], [2.56, 1.08, 16.4], [2.57, 6.11, 16.41], [1.29, 3.59, 17.87], [3.85, 3.59, 17.83], [5.13, 6.02, 17.79], [5.13, 1.17, 17.79], [2.63, 6.29, 19.54], [2.63, 0.89, 19.54], [2.66, 3.59, 20.27], [5.19, 2.13, 20.22], [5.18, 5.06, 20.22], [2.57, 3.59, 33.21], [6.82, 5.02, 31.01], [5.97, 3.59, 29.9], [2.55, 3.59, 28.79], [6.8, 5.02, 26.65], [2.55, 3.59, 24.53], [5.99, 3.59, 23.43], [6.85, 5.02, 22.29], [5.13, 5.03, 33.21], [4.26, 6.46, 31.01], [3.4, 5.03, 29.9], [5.11, 5.03, 28.79], [4.24, 6.46, 26.65], [5.11, 5.05, 24.5], [3.42, 5.05, 23.41], [4.22, 6.51, 22.21], [2.57, 0.72, 33.21], [1.7, 2.15, 31.01], [0.84, 0.71, 29.9], [2.55, 0.71, 28.79], [1.68, 2.15, 26.65], [2.55, 0.7, 24.5], [0.82, 0.72, 23.38], [1.73, 2.15, 22.3], [2.57, 6.47, 33.21], [4.26, 0.71, 31.01], [5.97, 6.46, 29.9], [2.55, 6.46, 28.79], [4.24, 0.71, 26.65], [2.54, 6.47, 24.5], [5.94, 6.45, 23.38], [4.22, 0.66, 22.21], [5.13, 2.15, 33.21], [4.26, 3.59, 31.01], [3.4, 2.15, 29.9], [5.11, 2.15, 28.79], [4.24, 3.59, 26.65], [5.11, 2.13, 24.5], [3.42, 2.12, 23.41], [4.27, 3.59, 22.38]], "relaxed_positions_A": [[3.84, 0.0, 7.12], [1.28, 0.0, 7.11], [2.57, 5.07, 8.17], [2.57, 2.12, 8.17], [5.12, 3.59, 8.24], [5.12, 1.07, 9.27], [5.13, 6.11, 9.27], [3.85, 3.59, 10.66], [6.39, 3.59, 10.66], [2.56, 5.97, 10.68], [2.56, 1.22, 10.68], [5.12, 6.14, 12.14], [5.12, 1.05, 12.14], [5.12, 3.59, 13.05], [2.56, 2.14, 13.22], [2.56, 5.04, 13.22], [1.28, 0.0, 14.27], [3.84, 0.0, 14.27], [5.12, 5.05, 15.3], [5.13, 2.13, 15.31], [2.55, 3.59, 15.48], [2.57, 1.07, 16.42], [2.57, 6.12, 16.42], [1.29, 3.59, 17.87], [3.85, 3.59, 17.84], [5.13, 6.0, 17.82], [5.13, 1.18, 17.82], [2.62, 6.28, 19.56], [2.61, 0.9, 19.57], [2.65, 3.59, 20.3], [5.19, 2.13, 20.25], [5.18, 5.05, 20.26], [2.55, 3.59, 33.24], [6.8, 5.03, 31.05], [5.94, 3.59, 29.94], [2.52, 3.59, 28.82], [6.78, 5.03, 26.68], [2.54, 3.59, 24.58], [5.98, 3.59, 23.48], [6.82, 5.03, 22.34], [5.11, 5.03, 33.24], [4.24, 6.46, 31.05], [3.38, 5.03, 29.94], [5.08, 5.03, 28.82], [4.22, 6.46, 26.68], [5.1, 5.05, 24.55], [3.4, 5.05, 23.44], [4.21, 6.48, 22.25], [2.55, 0.72, 33.24], [1.68, 2.15, 31.05], [0.82, 0.72, 29.94], [2.52, 0.72, 28.82], [1.66, 2.15, 26.68], [2.53, 0.7, 24.54], [0.81, 0.72, 23.41], [1.7, 2.15, 22.34], [2.55, 6.47, 33.24], [4.24, 0.72, 31.05], [5.94, 6.47, 29.94], [2.52, 6.46, 28.82], [4.22, 0.72, 26.68], [2.53, 6.47, 24.54], [5.94, 6.46, 23.41], [4.21, 0.7, 22.25], [5.11, 2.16, 33.24], [4.24, 3.59, 31.05], [3.38, 2.15, 29.94], [5.08, 2.15, 28.82], [4.22, 3.59, 26.68], [5.1, 2.13, 24.55], [3.4, 2.13, 23.44], [4.28, 3.59, 22.41]], "largest_force_eV_per_A": 0.05}, "run_times": ["structure search with the learned potential PET-MAD and D3 (72 atoms): 149 s on 16 vCPUs (Intel Xeon).", "r²SCAN+rVV10 relaxation of a slab in our DFT code, 7 runs (32 to 72 atoms): 30 to 94 s each on 16 vCPUs (AMD EPYC, Intel Xeon).", "r²SCAN+rVV10 single point of a slab in our DFT code, 7 runs (32 to 72 atoms): 34 to 213 s each on 16 vCPUs (AMD EPYC, Intel Xeon)."]}